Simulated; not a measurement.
{"formula": "Y3SbO7", "space_group": "P-1", "property": "lattice thermal conductivity", "of": {"temperature_K": 600}, "method": {"name": "the phonons' Boltzmann equation with three-phonon, four-phonon and isotope scattering, and wave-like tunnelling between branches, on forces from r²SCAN", "program": "The DFT code, phono3py 4.13 and FourPhonon 1.3, with our own scripts for the force constants", "known_error": "In our test of r²SCAN near 300 K on 7 crystals with such strongly damped phonons, it was typically a factor of 1.4 from the measured value, and mostly too low."}, "notes": ["The crystal is taken as perfectly ordered, and any mixing of its elements on one kind of site, as in a solid solution, would usually lower the conductivity, and greatly if their masses differ widely.", "The conductivity is a mean over directions, for the perfect lattice as it is at 0 K, whether or not that survives to this temperature.", "The force constants were fitted to the forces in 142 randomly displaced supercells, with Born charges found by perturbation theory with r²SCAN.", "The strongest bonds set the cubic forces' share, which says little of a loosely held atom.", "The carriers' medians are weighted by the heat that each mode carries, and that of the free path needn't be the product of the other two. These medians follow whichever modes still carry the heat, so more scattering can raise them.", "Branches are counted from the lowest at each wavevector.", "The phonons' mesh has 343 wavevectors, and a listed mode's share of the heat is that of all its equivalent wavevectors together. The modes nearest Γ also stand for the longer waves that the mesh misses, so their shares, and those of the lowest frequencies, depend on the mesh. The four-phonon rates are sampled at random, so the lifetime and share of a mode that is scattered mostly that way can be far off.", "Tunnelling between branches is in the conductivity, and is left out of the shares of the heat and of the medians.", "An element's sites are numbered in the order in which the structure lists them.", "Wavevectors q are in the reciprocal axes of the conventional cell.", "The values leave out spin–orbit coupling.", "The remaining notes are on the crystal's structure and ground state.", "The gap in r²SCAN is typically 20 to 30% too narrow, by our tests."], "caution": "Some of these results are doubtful; see the notes after them.", "values": {"conductivity_W_per_m_K": 2.5, "conductivity_by_axis_W_per_m_K": {"a": 2.6, "b": 2.2, "c": 2.7}, "principal_conductivities_W_per_m_K": [2.0, 2.6, 2.8], "isotopically_pure_conductivity_W_per_m_K": 2.5, "conductivity_in_100_nm_grains_W_per_m_K": 2.0, "conductivity_by_axis_within_one_100_nm_grain_W_per_m_K": {"a": 2.0, "b": 1.9, "c": 2.3}, "frequency_below_which_heat_is_carried_in_100_nm_grains_cm-1": {"50%": 71, "90%": 393}, "percent_of_heat_by_the_lowest_three_branches_in_100_nm_grains": 67, "lattice_thermal_diffusivity_mm2_per_s": 0.85, "isochoric_heat_capacity_MJ_per_m3_K": 2.91, "heat_carriers": {"median_free_path_nm": 24, "median_speed_km_per_s": 3.7, "median_lifetime_ps": 5.4, "percent_of_heat_capacity_that_carries_half_the_heat": 0.27}, "frequency_below_which_heat_is_carried_cm-1": {"50%": 57, "90%": 269}, "percent_of_heat_by_frequency_cm-1": {"0 to 100": 75, "100 to 200": 12, "200 to 300": 4, "300 to 400": 2, "400 to 500": 2, "500 to 600": 2, "over 600": 4}, "percent_of_heat_by_branch": {"1": 16, "2": 37, "3": 22, "4": 1, "5": 1, "6": 1, "7 to 66": 21}, "modes_that_carry_the_most_heat": [{"branch": 3, "at": "q = (1/7, 0, 0)", "equivalent_wavevectors": 2, "frequency_cm-1": 53, "speed_km_per_s": 6.9, "lifetime_ps": 14, "percent_of_heat": 6.4}, {"branch": 2, "at": "q = (0, 0, 1/7)", "equivalent_wavevectors": 2, "frequency_cm-1": 27, "speed_km_per_s": 4.1, "lifetime_ps": 37, "percent_of_heat": 4.7}, {"branch": 2, "at": "q = (1/7, 1/7, 0)", "equivalent_wavevectors": 2, "frequency_cm-1": 41, "speed_km_per_s": 3.9, "lifetime_ps": 29, "percent_of_heat": 3.8}, {"branch": 3, "at": "q = (0, 0, 1/7)", "equivalent_wavevectors": 2, "frequency_cm-1": 47, "speed_km_per_s": 6.9, "lifetime_ps": 8.9, "percent_of_heat": 3.2}, {"branch": 3, "at": "q = (0, 1/7, 0)", "equivalent_wavevectors": 2, "frequency_cm-1": 50, "speed_km_per_s": 6.3, "lifetime_ps": 8.8, "percent_of_heat": 3.2}, {"branch": 2, "at": "q = (1/7, 0, −1/7)", "equivalent_wavevectors": 2, "frequency_cm-1": 39, "speed_km_per_s": 3.8, "lifetime_ps": 25, "percent_of_heat": 2.8}, {"branch": 2, "at": "q = (1/7, 0, 1/7)", "equivalent_wavevectors": 2, "frequency_cm-1": 40, "speed_km_per_s": 3.8, "lifetime_ps": 21, "percent_of_heat": 2.2}, {"branch": 2, "at": "q = (1/7, 0, 0)", "equivalent_wavevectors": 2, "frequency_cm-1": 30, "speed_km_per_s": 3.9, "lifetime_ps": 14, "percent_of_heat": 2.0}], "heat_capacity_weighted_anharmonic_linewidth_percent_of_frequency": 5.5, "cubic_forces_at_classical_thermal_displacements_percent_of_harmonic": 19, "four_phonon_percent_of_heat_carrying_phonons_scattering": 17, "tunnelling_percent_of_conductivity": 31}, "structure": {"cell": {"a": 6.373, "b": 6.429, "c": 7.508, "alpha": 73.21, "beta": 89.81, "gamma": 81.93}, "sites": [["Y", "2i", 0.262, 0.4721, 0.3858], ["Y", "2i", 0.2647, 0.4652, 0.8831], ["Y", "2i", 0.4602, 0.9947, 0.2514], ["Sb", "1a", 0, 0, 0], ["Sb", "1b", 0, 0, 0.5], ["O", "2i", 0.0713, 0.6684, 0.6106], ["O", "2i", 0.0758, 0.6788, 0.047], ["O", "2i", 0.0971, 0.9356, 0.2669], ["O", "2i", 0.2886, 0.0635, 0.5165], ["O", "2i", 0.2902, 0.0664, 0.9528], ["O", "2i", 0.4412, 0.3513, 0.1656], ["O", "2i", 0.4548, 0.3612, 0.6573]], "relaxed_in": "r²SCAN", "starting_structure": "a guess, made by putting other elements into another crystal's structure, and relaxing or resizing it with learned potentials"}, "ground_state": {"method": "r²SCAN", "program": "dft", "energy_above_hull_meV_per_atom": 0, "magnetic_order": "none"}, "notes_on_the_results": {"notes": ["The direction of the lowest principal value lies 23° from the normal to a and c.", "The conductivity would be 18% higher without four-phonon scattering, and unchanged in the relaxation-time approximation.", "Our own correction for the longest sound waves, which phono3py's mesh samples poorly, gives 14% of the conductivity.", "The grains' walls are taken to scatter every phonon. The conductivity in grains includes 0.76 W/(m K) of tunnelling, which was calculated again with the walls' scattering added to the modes' widths. The values by axis within one grain include tunnelling.", "Tunnelling isn't calculated again for the mean values without four-phonon scattering and with one isotope of each element, but is held at 0.76 W/(m K).", "By the fitted force constants, the lowest optical mode at Γ is 96 cm⁻¹, with 64% of its kinetic energy on Y (49% on Y1), 20% on Sb (14% on Sb1) and 16% on O; and the lowest mode of the waves that double the cell, at q = (1/2, 1/2, 1/2), is 62 cm⁻¹, with 46% of its kinetic energy on Y (32% on Y1), 42% on O (16% on O3 and 15% on O2) and 12% on Sb (12% on Sb2). A mode can be low because its atoms are heavy, so these shares needn't show which atom is held most loosely.", "At 600 K its phonons are strongly damped. Heat then also shifts their frequencies, which is left out, and can change the value by a third or more.", "A separate calculation of its harmonic spectrum, by frozen waves, found no imaginary mode at its own wavevectors."]}, "run_times": {"this_property": ["Drawing of randomly displaced supercells: 4 s on 4 vCPUs (AMD EPYC).", "r²SCAN single point, 112 runs: from 9 s (88 atoms, 4 k-points) to 54 s (110 atoms, 2×2×2 k-mesh) on 16 vCPUs (Intel Xeon), summing to 38 min.", "r²SCAN single point, 34 runs: from 17 s to 47 s (both of those: 66 atoms, 4 k-points) on 4 vCPUs (Intel Xeon), summing to 20 min.", "r²SCAN DFPT permittivity and Born charges with their ground state (22 atoms, 36 k-points, further k-points of its own for the field's response): 29 s on 16 vCPUs (Intel Xeon).", "phono3py and FourPhonon, phonon Boltzmann transport with three-phonon scattering and randomly sampled four-phonon processes, after a fit of force constants to given forces (22 atoms, 343 three-phonon q-points): 14 min on 16 vCPUs (Intel Xeon).", "Together these used 15 vCPU-hours."]}}